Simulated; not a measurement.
{"formula": "NbVPd4", "space_group": "C2/m", "property": "magnetic moments under pressure", "method": {"name": "r²SCAN, from cells of slightly less and more volume with the shape and atoms relaxed, at 0 K", "program": "dft", "known_error": "In our tests of r²SCAN on three strongly magnetic metals, the net moment's fall with pressure was within 12% of the measured one in two of them, but three times too small in YFe₂, and in 29 crystals whose d ln m/d ln V was 1 or more, another meta-GGA found no magnetic order in half, and typically differed by a factor of two in the rest."}, "notes": ["The remaining notes are on the crystal's structure and ground state.", "r²SCAN can give a metal moments that are too large, or that the real one lacks, and can choose the wrong order."], "values": {"log_moment_slope_with_log_volume": 2.74, "hydrostatic_bulk_modulus_GPa": 185}, "structure": {"cell": {"a": 4.731, "b": 8.39, "c": 4.724, "beta": 105.27}, "sites": [["Nb", "2a", 0, 0, 0], ["V", "2d", 0, 0.5, 0.5], ["Pd", "4g", 0, 0.3373, 0], ["Pd", "4h", 0, 0.1639, 0.5]], "relaxed_in": "r²SCAN", "starting_structure": "a calculated one from the Alexandria database"}, "ground_state": {"method": "r²SCAN", "program": "dft", "energy_above_hull_meV_per_atom": 14, "magnetic_order": "antiferromagnetic"}, "notes_on_the_results": {"notes": ["With 2% less and more volume (steps of 0.02 in ln V), and the shape and atoms relaxed, in the same magnetic order, the pressure changes by +3.87 and −3.52 GPa, which is a bulk modulus of 185 GPa. Each 1% of volume changes a by 0.23%, b by 0.38% and c by 0.23%, and the angles too.", "The integral of the spin density's size, which is 0.36 μB per atom, changes by −5.78% when squeezed and by +5.19% when stretched, so d ln m/d ln V is 2.74."]}, "run_times": {"this_property": ["r²SCAN relaxation in a fixed cell, 9 runs (12 atoms, 486 k-points, spin-polarised): from 16 s (1 step) to 46 s (3 steps) on 16 vCPUs (AMD EPYC), summing to 5.0 min."]}}